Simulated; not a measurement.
{"formula": "TlSn2(PO4)3", "space_group": "R-3c", "property": "large polarons", "method": {"name": "r²SCAN, by Fröhlich's model and Feynman's solution of it, from the band masses, the Born charges and the vibrations at Γ", "program": "dft", "known_error": "In our tests on six simple semiconductors and halides, the electrons' coupling lay within 20% of the value that follows from measurements in five (listed by Devreese, arXiv:cond-mat/0004497) and was half of it in CuCl (whose measured phonon we took from memory), and holes, edges of d or f bands and compounds of Pb, Bi or Po weren't tested."}, "notes": ["Spin–orbit coupling is left out. Where an edge is made of the levels of Tl or Sn, other than s levels, it can change that carrier's mass severalfold, and the other values change with the mass.", "Masses are in electron masses, at the polar phonons' energy from each band edge, and α is the Fröhlich coupling. The model leaves out short-range forces, which can trap a carrier whatever its α.", "Here k is in the reciprocal vectors of the cell that is given.", "The remaining notes are on the crystal's structure and ground state.", "The gap in r²SCAN is typically 20 to 30% too narrow, by our tests."], "caution": "Some of these results are doubtful; see the notes after them.", "structure": {"cell": {"a": 8.493, "c": 24.133}, "sites": [["Tl", "6b", 0, 0, 0], ["Sn", "12c", 0, 0, 0.1532], ["P", "18e", 0.2863, 0, 0.25], ["O", "36f", 0.0257, 0.1972, 0.8999], ["O", "36f", 0.0664, 0.2215, 0.2005]], "relaxed_in": "r²SCAN", "starting_structure": "a calculated one from the Materials Cloud three-dimensional crystals database, as copied in the data set Massive Atomic Diversity"}, "values": {"electron_frohlich_coupling": null, "electron_polaron_binding_meV": null, "electron_polaron_mass_m_e": null, "hole_frohlich_coupling": null, "hole_polaron_binding_meV": null, "hole_polaron_mass_m_e": null, "mean_longitudinal_polar_phonon_meV": null}, "ground_state": {"method": "r²SCAN", "program": "dft", "energy_above_hull_meV_per_atom": 6, "magnetic_order": "none"}, "notes_on_the_results": {"notes": ["A vibration at Γ is imaginary, at 74i cm⁻¹, so the crystal would distort. That vibration's kinetic energy is 95% O.", "ε∞ is 2.93. What follows is for the undistorted crystal, and leaves out any vibration that stays imaginary with the long wave's own field. By the others, 1/ε∞ − 1/ε₀, as a mean over directions, is 0.221. The longitudinal polar modes that screen most lie between 14 and 147 meV. One mean stands for them only roughly. Of all this, only ε∞ counts as a value.", "Electrons, at Γ: the conductivity mass is 0.55, and α uses ⟨√m⟩² = 0.55. Summed over the polar modes, α is 2.96, and with a mean phonon of 51 meV the length √(ħ/2mω) is 11.7 Å. The polaron is bound by 158 meV, and its mass is 1.0. None of these numbers for the electrons counts as a value, since the crystal would distort.", "Holes, at Γ: the conductivity mass is 2.5, and α uses ⟨√m⟩² = 2.6. Summed over the polar modes, α is 6.49, and with a mean phonon of 51 meV the length √(ħ/2mω) is 5.3 Å. The polaron is bound by 377 meV, and its mass is 33. The polaron's binding and mass are unsure, since so strongly coupled a carrier may well trap itself and hop, which a large polaron's model doesn't describe. Another valley at the zone-boundary point k = (0, 0.5, 1), 0.08 eV further from the gap, is left out. None of these numbers for the holes counts as a value, since the crystal would distort.", "The remaining notes are on the crystal's structure and ground state.", "The crystal lies 6 meV per atom above another structure of this formula, one built by analogy with a form of RbSn₂P₃O₁₂, in space group R-3."]}, "run_times": {"this_property": ["r²SCAN DFPT Γ-point phonons, permittivity and Born charges with their ground state (36 atoms, 25 k-points, further k-points of its own for the field's response): 1.8 min on 16 vCPUs (Intel Xeon).", "r²SCAN single point with band energies, 4 runs (36 atoms, 25 k-points): from 7 s (bands at 16 k-points) to 41 s (bands at 56 k-points) on 16 vCPUs, summing to 83 s.", "Together these used 51 vCPU-minutes."]}}